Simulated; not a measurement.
{"material": "amorphous Al₀.₆Ge₀.₄O₁.₇ on GaN", "family": "amorphous insulators on GaN and silicon carbide", "design": {"channel": "GaN", "host": "Al", "guest": "Ge", "share": 0.4, "nitrogen": 0}, "what": "one periodic stack of amorphous Al₀.₆Ge₀.₄O₁.₇ and GaN(0001), with two interfaces", "formula": "Al28Ga120Ge19H18N120O89", "method": "Quenched from the melt with the learned potential PET-MAD, and partly relaxed in r²SCAN with the channel's inner planes held. The barriers use this stack's line-up, HSE06 edges for the channel, and dielectric-dependent PBE0 edges for the vibrating glass. The channel is two mirrored halves, whose backs are capped with hydrogen and face each other across a gap.", "check_against_measurements": {"summary": "Barriers for holes were compared with 18 photoemission values from three groups, mostly of simple oxides on GaN. A change of insulator within one group's values was 0.63 eV off, against 1.03 eV for predicting no change, but among the metal oxides alone it was hardly better than predicting no change. Barriers for electrons failed the same check (1.6 eV off, no better than no change), and oxynitrides, the interface's own dipole and the other properties are unchecked.", "properties": {"barrier for holes": {"bar": "missed, with an error in a change of 0.63 eV, where 0.5 was allowed and predicting no change gives 1.03", "least_change_taken_as_resolved": "0.65 eV"}}, "failed": {"barrier for electrons": "an error in a change of 1.63 eV, against a bar of 0.50 and 1.60 for predicting no change"}}, "known_limit": "Against 12 measured cases on GaN and SiC, ten of this method's conduction edges were within about 0.8 eV, as often high as low. MgO's was about 3 eV too low, and that of an oxide of Al and Ti 1.5 eV too high. So a change in the barrier for electrons between insulators was no better than predicting none.", "caveats": ["By our own rule, a cell is partly crystallised if its cations' strongest Bragg peak is over half a perfect crystal's. Glassy ones have 0.15 to 0.4 of it, and some lie between.", "The hybrid's gaps of these glasses can miss those of real films by about 2 eV either way. Silica's is 9.9 eV against a measured 8.9 (Afanas'ev and Stesmans, 2000), and MgO's barriers on GaN are 2.3 eV for holes and 0.1 for electrons, against a measured 1.2 and 2.8 (Supardan and colleagues, 2019)."], "against_photoemission": "This very pair wasn't compared. In the check's Al₂O₃ on GaN, the insulator's conduction edge over the channel's valence edge is 0.13 eV above the median of 3 series of measurements (whose values span 0.8 eV), and the barrier for holes is within 0.1 eV of the median of 2 series of measurements (whose values span 0.8 eV). In the check's Al₀.₆₄Ti₀.₃₆O₁.₆₈ on GaN, the insulator's conduction edge over the channel's valence edge is 1.55 eV above one group's measured value, and the barrier for holes is 0.66 eV above one group's measured value. This design may miss by another amount.", "quench_ps": 13.8, "partly_crystallised": false, "strongest_bragg_peak_of_the_cations": 0.262, "barriers_ev": {"electrons": 1.288, "holes": 2.33}, "r2scan_gap_at_one_k_point_ev": 2.416, "largest_force_left_ev_angstrom": 0.064, "structure_from_learned_potential": {"lattice_angstrom": [[9.567, 5.524, 0.0], [-9.567, 5.524, 0.0], [0.0, 0.0, 47.898]], "sites_fractional": [["Ga", 0.9985, 0.5025, 0.5866], ["Ga", 0.1652, 0.8366, 0.584], ["Ga", 0.998, 0.0045, 0.5844], ["Ga", 0.1752, 0.3447, 0.589], ["Ga", 0.3312, 0.6701, 0.5864], ["Ga", 0.3333, 0.1705, 0.5857], ["Ga", 0.5043, 0.505, 0.5859], ["Ga", 0.6611, 0.8315, 0.5856], ["Ga", 0.4998, 0.0029, 0.5832], ["Ga", 0.6664, 0.3341, 0.585], ["Ga", 0.8314, 0.6661, 0.5862], ["Ga", 0.8362, 0.1684, 0.5866], ["N", 0.1643, 0.668, 0.5726], ["N", 0.3321, 0.0022, 0.5718], ["N", 0.1681, 0.1758, 0.5728], ["N", 0.3384, 0.508, 0.5729], ["N", 0.4954, 0.8345, 0.5713], ["N", 0.5001, 0.334, 0.5724], ["N", 0.6696, 0.6697, 0.5719], ["N", 0.8291, 0.999, 0.5724], ["N", 0.6679, 0.1691, 0.5716], ["N", 0.833, 0.5006, 0.5722], ["N", 0.997, 0.8336, 0.5722], ["N", 0.0049, 0.3384, 0.5741], ["Ga", 0.1665, 0.6664, 0.5317], ["Ga", 0.3333, 0.0005, 0.5312], ["Ga", 0.1673, 0.169, 0.5321], ["Ga", 0.3339, 0.5008, 0.5322], ["Ga", 0.4992, 0.8328, 0.5313], ["Ga", 0.5001, 0.3333, 0.5318], ["Ga", 0.6671, 0.667, 0.5317], ["Ga", 0.8322, 0.9997, 0.5318], ["Ga", 0.6674, 0.1673, 0.5314], ["Ga", 0.8335, 0.5002, 0.5317], ["Ga", 0.9988, 0.8328, 0.5315], ["Ga", 0.0013, 0.3341, 0.5327], ["N", 0.0, 0.5, 0.5182], ["N", 0.1667, 0.8333, 0.5182], ["N", 0.0, 0.0, 0.5182], ["N", 0.1667, 0.3333, 0.5182], ["N", 0.3333, 0.6667, 0.5182], ["N", 0.3333, 0.1667, 0.5182], ["N", 0.5, 0.5, 0.5182], ["N", 0.6667, 0.8333, 0.5182], ["N", 0.5, 0.0, 0.5182], ["N", 0.6667, 0.3333, 0.5182], ["N", 0.8333, 0.6667, 0.5182], ["N", 0.8333, 0.1667, 0.5182], ["Ga", 0.0, 0.5, 0.4773], ["Ga", 0.1667, 0.8333, 0.4773], ["Ga", 0.0, 0.0, 0.4773], ["Ga", 0.1667, 0.3333, 0.4773], ["Ga", 0.3333, 0.6667, 0.4773], ["Ga", 0.3333, 0.1667, 0.4773], ["Ga", 0.5, 0.5, 0.4773], ["Ga", 0.6667, 0.8333, 0.4773], ["Ga", 0.5, 0.0, 0.4773], ["Ga", 0.6667, 0.3333, 0.4773], ["Ga", 0.8333, 0.6667, 0.4773], ["Ga", 0.8333, 0.1667, 0.4773], ["N", 0.1667, 0.6667, 0.464], ["N", 0.3333, 1.0, 0.464], ["N", 0.1667, 0.1667, 0.464], ["N", 0.3333, 0.5, 0.464], ["N", 0.5, 0.8333, 0.464], ["N", 0.5, 0.3333, 0.464], ["N", 0.6667, 0.6667, 0.464], ["N", 0.8333, 1.0, 0.464], ["N", 0.6667, 0.1667, 0.464], ["N", 0.8333, 0.5, 0.464], ["N", 0.0, 0.8333, 0.464], ["N", 1.0, 0.3333, 0.464], ["Ga", 0.1667, 0.6667, 0.4231], ["Ga", 0.3333, 1.0, 0.4231], ["Ga", 0.1667, 0.1667, 0.4231], ["Ga", 0.3333, 0.5, 0.4231], ["Ga", 0.5, 0.8333, 0.4231], ["Ga", 0.5, 0.3333, 0.4231], ["Ga", 0.6667, 0.6667, 0.4231], ["Ga", 0.8333, 1.0, 0.4231], ["Ga", 0.6667, 0.1667, 0.4231], ["Ga", 0.8333, 0.5, 0.4231], ["Ga", 0.0, 0.8333, 0.4231], ["Ga", 1.0, 0.3333, 0.4231], ["N", 0.0, 0.5, 0.4097], ["N", 0.1667, 0.8333, 0.4097], ["N", 0.0, 0.0, 0.4097], ["N", 0.1667, 0.3333, 0.4097], ["N", 0.3333, 0.6667, 0.4097], ["N", 0.3333, 0.1667, 0.4097], ["N", 0.5, 0.5, 0.4097], ["N", 0.6667, 0.8333, 0.4097], ["N", 0.5, 0.0, 0.4097], ["N", 0.6667, 0.3333, 0.4097], ["N", 0.8333, 0.6667, 0.4097], ["N", 0.8333, 0.1667, 0.4097], ["Ga", 0.0, 0.5, 0.3689], ["Ga", 0.1667, 0.8333, 0.3689], ["Ga", 0.0, 0.0, 0.3689], ["Ga", 0.1667, 0.3333, 0.3689], ["Ga", 0.3333, 0.6667, 0.3689], ["Ga", 0.3333, 0.1667, 0.3689], ["Ga", 0.5, 0.5, 0.3689], ["Ga", 0.6667, 0.8333, 0.3689], ["Ga", 0.5, 0.0, 0.3689], ["Ga", 0.6667, 0.3333, 0.3689], ["Ga", 0.8333, 0.6667, 0.3689], ["Ga", 0.8333, 0.1667, 0.3689], ["N", 0.1667, 0.6667, 0.3555], ["N", 0.3333, 1.0, 0.3555], ["N", 0.1667, 0.1667, 0.3555], ["N", 0.3333, 0.5, 0.3555], ["N", 0.5, 0.8333, 0.3555], ["N", 0.5, 0.3333, 0.3555], ["N", 0.6667, 0.6667, 0.3555], ["N", 0.8333, 1.0, 0.3555], ["N", 0.6667, 0.1667, 0.3555], ["N", 0.8333, 0.5, 0.3555], ["N", 0.0, 0.8333, 0.3555], ["N", 1.0, 0.3333, 0.3555], ["H", 0.3333, 1.0, 0.3342], ["H", 0.1667, 0.1667, 0.3342], ["H", 0.3333, 0.5, 0.3342], ["H", 0.5, 0.8333, 0.3342], ["H", 0.6667, 0.6667, 0.3342], ["H", 0.6667, 0.1667, 0.3342], ["H", 0.8333, 0.5, 0.3342], ["H", 0.0, 0.8333, 0.3342], ["H", 1.0, 0.3333, 0.3342], ["Ga", 0.0014, 0.4963, 0.0005], ["Ga", 0.1736, 0.8404, 0.0013], ["Ga", 0.0055, 0.0002, 0.0011], ["Ga", 0.1688, 0.3379, 0.9992], ["Ga", 0.337, 0.6764, 0.0012], ["Ga", 0.3344, 0.1688, 0.0002], ["Ga", 0.4983, 0.4977, 0.9971], ["Ga", 0.6673, 0.8346, 0.0004], ["Ga", 0.5074, 0.0127, 0.9995], ["Ga", 0.6712, 0.3418, 0.0011], ["Ga", 0.8468, 0.6727, 0.9985], ["Ga", 0.8419, 0.1676, 0.0028], ["N", 0.1651, 0.6681, 0.0133], ["N", 0.3406, 0.0066, 0.0147], ["N", 0.1674, 0.1704, 0.0131], ["N", 0.3391, 0.5058, 0.0131], ["N", 0.5055, 0.844, 0.0133], ["N", 0.5005, 0.3369, 0.0134], ["N", 0.6701, 0.6645, 0.0103], ["N", 0.8367, 0.998, 0.0145], ["N", 0.6765, 0.1745, 0.0132], ["N", 0.8393, 0.5055, 0.0138], ["N", 0.0052, 0.837, 0.0147], ["N", 0.0046, 0.3353, 0.0148], ["Ga", 0.1661, 0.6667, 0.0541], ["Ga", 0.3346, 0.0011, 0.0545], ["Ga", 0.1668, 0.1675, 0.0539], ["Ga", 0.3345, 0.5003, 0.0536], ["Ga", 0.5009, 0.8353, 0.0541], ["Ga", 0.4996, 0.3342, 0.0539], ["Ga", 0.6669, 0.6652, 0.0528], ["Ga", 0.8339, 0.9993, 0.0547], ["Ga", 0.6675, 0.1675, 0.0542], ["Ga", 0.8345, 0.5012, 0.0542], ["Ga", 0.0003, 0.8335, 0.0546], ["Ga", 0.0013, 0.3341, 0.0548], ["N", 0.0, 0.5, 0.0676], ["N", 0.1667, 0.8333, 0.0676], ["N", 0.0, 0.0, 0.0676], ["N", 0.1667, 0.3333, 0.0676], ["N", 0.3333, 0.6667, 0.0676], ["N", 0.3333, 0.1667, 0.0676], ["N", 0.5, 0.5, 0.0676], ["N", 0.6667, 0.8333, 0.0676], ["N", 0.5, 0.0, 0.0676], ["N", 0.6667, 0.3333, 0.0676], ["N", 0.8333, 0.6667, 0.0676], ["N", 0.8333, 0.1667, 0.0676], ["Ga", 0.0, 0.5, 0.1084], ["Ga", 0.1667, 0.8333, 0.1084], ["Ga", 0.0, 0.0, 0.1084], ["Ga", 0.1667, 0.3333, 0.1084], ["Ga", 0.3333, 0.6667, 0.1084], ["Ga", 0.3333, 0.1667, 0.1084], ["Ga", 0.5, 0.5, 0.1084], ["Ga", 0.6667, 0.8333, 0.1084], ["Ga", 0.5, 0.0, 0.1084], ["Ga", 0.6667, 0.3333, 0.1084], ["Ga", 0.8333, 0.6667, 0.1084], ["Ga", 0.8333, 0.1667, 0.1084], ["N", 0.1667, 0.6667, 0.1218], ["N", 0.3333, 1.0, 0.1218], ["N", 0.1667, 0.1667, 0.1218], ["N", 0.3333, 0.5, 0.1218], ["N", 0.5, 0.8333, 0.1218], ["N", 0.5, 0.3333, 0.1218], ["N", 0.6667, 0.6667, 0.1218], ["N", 0.8333, 1.0, 0.1218], ["N", 0.6667, 0.1667, 0.1218], ["N", 0.8333, 0.5, 0.1218], ["N", 0.0, 0.8333, 0.1218], ["N", 1.0, 0.3333, 0.1218], ["Ga", 0.1667, 0.6667, 0.1627], ["Ga", 0.3333, 1.0, 0.1627], ["Ga", 0.1667, 0.1667, 0.1627], ["Ga", 0.3333, 0.5, 0.1627], ["Ga", 0.5, 0.8333, 0.1627], ["Ga", 0.5, 0.3333, 0.1627], ["Ga", 0.6667, 0.6667, 0.1627], ["Ga", 0.8333, 1.0, 0.1627], ["Ga", 0.6667, 0.1667, 0.1627], ["Ga", 0.8333, 0.5, 0.1627], ["Ga", 0.0, 0.8333, 0.1627], ["Ga", 1.0, 0.3333, 0.1627], ["N", 0.0, 0.5, 0.176], ["N", 0.1667, 0.8333, 0.176], ["N", 0.0, 0.0, 0.176], ["N", 0.1667, 0.3333, 0.176], ["N", 0.3333, 0.6667, 0.176], ["N", 0.3333, 0.1667, 0.176], ["N", 0.5, 0.5, 0.176], ["N", 0.6667, 0.8333, 0.176], ["N", 0.5, 0.0, 0.176], ["N", 0.6667, 0.3333, 0.176], ["N", 0.8333, 0.6667, 0.176], ["N", 0.8333, 0.1667, 0.176], ["Ga", 0.0, 0.5, 0.2169], ["Ga", 0.1667, 0.8333, 0.2169], ["Ga", 0.0, 0.0, 0.2169], ["Ga", 0.1667, 0.3333, 0.2169], ["Ga", 0.3333, 0.6667, 0.2169], ["Ga", 0.3333, 0.1667, 0.2169], ["Ga", 0.5, 0.5, 0.2169], ["Ga", 0.6667, 0.8333, 0.2169], ["Ga", 0.5, 0.0, 0.2169], ["Ga", 0.6667, 0.3333, 0.2169], ["Ga", 0.8333, 0.6667, 0.2169], ["Ga", 0.8333, 0.1667, 0.2169], ["N", 0.1667, 0.6667, 0.2303], ["N", 0.3333, 1.0, 0.2303], ["N", 0.1667, 0.1667, 0.2303], ["N", 0.3333, 0.5, 0.2303], ["N", 0.5, 0.8333, 0.2303], ["N", 0.5, 0.3333, 0.2303], ["N", 0.6667, 0.6667, 0.2303], ["N", 0.8333, 1.0, 0.2303], ["N", 0.6667, 0.1667, 0.2303], ["N", 0.8333, 0.5, 0.2303], ["N", 0.0, 0.8333, 0.2303], ["N", 1.0, 0.3333, 0.2303], ["H", 0.3333, 1.0, 0.2516], ["H", 0.1667, 0.1667, 0.2516], ["H", 0.3333, 0.5, 0.2516], ["H", 0.5, 0.8333, 0.2516], ["H", 0.6667, 0.6667, 0.2516], ["H", 0.6667, 0.1667, 0.2516], ["H", 0.8333, 0.5, 0.2516], ["H", 0.0, 0.8333, 0.2516], ["H", 1.0, 0.3333, 0.2516], ["O", 0.6662, 0.8762, 0.8097], ["O", 0.1661, 0.3713, 0.9619], ["O", 0.0306, 0.6978, 0.7898], ["Ge", 0.8393, 0.9882, 0.9502], ["O", 0.5918, 0.7761, 0.6209], ["O", 0.3442, 0.9602, 0.6757], ["O", 0.2218, 0.467, 0.8626], ["Al", 0.1771, 0.8876, 0.6884], ["O", 0.1483, 0.6488, 0.8276], ["Ge", 0.9679, 0.3574, 0.7445], ["O", 0.6681, 0.376, 0.9638], ["Ge", 0.9092, 0.9455, 0.8901], ["Al", 0.3961, 0.3084, 0.9375], ["O", 0.5457, 0.1658, 0.8255], ["O", 0.0724, 0.087, 0.7188], ["O", 0.9443, 0.1655, 0.6781], ["Al", 0.5171, 0.1852, 0.7361], ["O", 0.8463, 0.0151, 0.9148], ["O", 0.7402, 0.558, 0.7683], ["Ge", 0.6251, 0.2332, 0.9417], ["O", 0.6921, 0.489, 0.6668], ["Al", 0.4975, 0.9865, 0.69], ["Al", 0.5836, 0.7452, 0.6834], ["O", 0.7829, 0.1709, 0.8023], ["O", 0.5469, 0.4349, 0.816], ["O", 0.5325, 0.9632, 0.7814], ["Al", 0.2263, 0.116, 0.8925], ["O", 0.694, 0.3207, 0.6239], ["Al", 0.9777, 0.558, 0.696], ["Ge", 0.2041, 0.998, 0.7465], ["O", 0.9968, 0.5465, 0.6251], ["O", 0.5034, 0.0197, 0.7267], ["O", 0.0391, 0.3289, 0.9107], ["O", 0.3239, 0.1727, 0.9623], ["O", 0.3169, 0.143, 0.6236], ["O", 0.3348, 0.7319, 0.7788], ["Al", 0.1491, 0.6916, 0.6402], ["Ge", 0.2686, 0.6286, 0.8498], ["Al", 0.3143, 0.5252, 0.9506], ["Ge", 0.6792, 0.4649, 0.7044], ["Al", 0.3398, 0.0201, 0.9427], ["O", 0.9231, 0.6939, 0.9623], ["O", 0.275, 0.9177, 0.7686], ["O", 0.1957, 0.8936, 0.965], ["O", 0.7414, 0.6847, 0.8185], ["Al", 0.8031, 0.0302, 0.7942], ["O", 0.7129, 0.5619, 0.8715], ["Al", 0.401, 0.877, 0.7516], ["Al", 0.2154, 0.7758, 0.7951], ["O", 0.291, 0.2968, 0.9064], ["Al", 0.0517, 0.8597, 0.942], ["O", 0.7261, 0.7487, 0.6677], ["O", 0.8374, 0.5136, 0.8211], ["O", 0.8349, 0.2465, 0.7218], ["O", 0.0645, 0.2821, 0.7564], ["O", 0.0897, 0.024, 0.7706], ["Al", 0.1941, 0.85, 0.8582], ["Ge", 0.2545, 0.5952, 0.7117], ["Al", 0.9939, 0.6714, 0.8281], ["O", 0.38, 0.902, 0.9231], ["O", 0.83, 0.5127, 0.9149], ["O", 0.0884, 0.7058, 0.6747], ["O", 0.3207, 0.5081, 0.7309], ["Ge", 0.1593, 0.0072, 0.635], ["O", 0.4683, 0.5746, 0.6676], ["Ge", 0.2909, 0.4493, 0.658], ["O", 0.2237, 0.5527, 0.6757], ["Al", 0.1999, 0.4013, 0.8964], ["O", 0.067, 0.0699, 0.8767], ["O", 0.918, 0.4218, 0.7708], ["O", 0.7817, 0.8555, 0.8662], ["Ge", 0.6244, 0.5659, 0.7909], ["O", 0.8895, 0.1554, 0.9651], ["Al", 0.6716, 0.1555, 0.6351], ["O", 0.4447, 0.4703, 0.9565], ["O", 0.3453, 0.1535, 0.737], ["Ge", 0.3672, 0.0841, 0.8307], ["Ge", 0.2696, 0.7301, 0.9161], ["Al", 0.4871, 0.7973, 0.8009], ["O", 0.1532, 0.8446, 0.6241], ["O", 0.9658, 0.4491, 0.9622], ["O", 0.4239, 0.705, 0.832], ["O", 0.6822, 0.8586, 0.9624], ["O", 0.5232, 0.0025, 0.6225], ["O", 0.6652, 0.1319, 0.6725], ["Al", 0.0858, 0.0049, 0.8098], ["Ge", 0.8408, 0.2351, 0.6852], ["O", 0.0653, 0.8622, 0.8309], ["Ge", 0.6192, 0.1425, 0.7937], ["O", 0.6001, 0.2398, 0.7684], ["O", 0.5576, 0.4928, 0.722], ["O", 0.3386, 0.6797, 0.9638], ["O", 0.0094, 0.695, 0.8671], ["Al", 0.9425, 0.569, 0.9427], ["O", 0.9251, 0.0003, 0.8147], ["O", 0.0997, 0.6922, 0.9257], ["O", 0.1916, 0.9986, 0.92], ["O", 0.8512, 0.5668, 0.7149], ["O", 0.9804, 0.9633, 0.9614], ["O", 0.5086, 0.0784, 0.9631], ["O", 0.2129, 0.417, 0.6251], ["O", 0.2602, 0.1347, 0.815], ["O", 0.3219, 0.7662, 0.721], ["O", 0.5227, 0.8567, 0.6719], ["Al", 0.8183, 0.4776, 0.6415], ["O", 0.92, 0.8051, 0.9094], ["O", 0.8216, 0.1627, 0.6239], ["O", 0.2392, 0.2952, 0.6753], ["O", 0.3099, 0.9015, 0.8256], ["O", 0.311, 0.7174, 0.6252], ["O", 0.2678, 0.7488, 0.8767], ["O", 0.7998, 0.6212, 0.6244], ["O", 0.1198, 0.8679, 0.7222], ["Al", 0.8744, 0.5395, 0.7826], ["O", 0.8872, 0.4097, 0.6724], ["Ge", 0.8657, 0.6387, 0.8905], ["Al", 0.4872, 0.8361, 0.6357], ["Al", 0.7792, 0.848, 0.8308], ["Ge", 0.5023, 0.5988, 0.7366], ["O", 0.5251, 0.6272, 0.7736], ["O", 0.7666, 0.2332, 0.9284], ["Al", 0.0883, 0.1426, 0.6842], ["Ge", 0.0057, 0.1037, 0.7495], ["O", 0.8351, 0.0106, 0.7596], ["O", 0.5774, 0.757, 0.7196], ["Ge", 0.6452, 0.604, 0.6454], ["O", 0.0132, 0.0064, 0.6221], ["O", 0.0695, 0.5076, 0.7207], ["O", 0.1204, 0.9996, 0.6711], ["O", 0.6102, 0.2892, 0.7084], ["Al", 0.9437, 0.3012, 0.9403], ["O", 0.4814, 0.2178, 0.9217], ["Al", 0.6954, 0.5187, 0.8372], ["O", 0.2947, 0.5746, 0.9154], ["O", 0.5167, 0.4826, 0.6231], ["O", 0.2986, 0.0414, 0.8668]]}, "structure_after_r2scan": {"lattice_angstrom": [[9.567, 5.524, 0.0], [-9.567, 5.524, 0.0], [0.0, 0.0, 47.898]], "sites_fractional": [["Ga", 0.9971, 0.5005, 0.5864], ["Ga", 0.1638, 0.8346, 0.584], ["Ga", 0.9967, 0.0023, 0.5845], ["Ga", 0.1737, 0.3425, 0.589], ["Ga", 0.3297, 0.668, 0.5862], ["Ga", 0.3316, 0.1683, 0.5857], ["Ga", 0.5027, 0.5028, 0.5859], ["Ga", 0.6597, 0.8297, 0.5857], ["Ga", 0.4982, 0.0007, 0.5831], ["Ga", 0.6652, 0.3318, 0.5848], ["Ga", 0.83, 0.6639, 0.5862], ["Ga", 0.8351, 0.1664, 0.5866], ["N", 0.163, 0.6663, 0.5726], ["N", 0.3307, 0.0003, 0.5718], ["N", 0.1666, 0.1738, 0.5729], ["N", 0.3369, 0.506, 0.5729], ["N", 0.4939, 0.8325, 0.5713], ["N", 0.4989, 0.3322, 0.5725], ["N", 0.6682, 0.6678, 0.572], ["N", 0.8282, 0.9973, 0.5725], ["N", 0.6665, 0.167, 0.5715], ["N", 0.8317, 0.4987, 0.5722], ["N", 0.9958, 0.8315, 0.5723], ["N", 0.0037, 0.3366, 0.5742], ["Ga", 0.1664, 0.6663, 0.5316], ["Ga", 0.3332, 0.0004, 0.5312], ["Ga", 0.167, 0.1688, 0.5321], ["Ga", 0.3337, 0.5006, 0.5321], ["Ga", 0.4991, 0.8327, 0.5312], ["Ga", 0.4999, 0.3331, 0.5318], ["Ga", 0.6671, 0.6669, 0.5317], ["Ga", 0.8321, 0.9995, 0.5318], ["Ga", 0.6672, 0.1671, 0.5313], ["Ga", 0.8334, 0.5001, 0.5316], ["Ga", 0.9986, 0.8326, 0.5315], ["Ga", 0.0012, 0.3339, 0.5326], ["N", 0.0, 0.5, 0.5182], ["N", 0.1667, 0.8333, 0.5182], ["N", 0.0, 0.0, 0.5182], ["N", 0.1667, 0.3333, 0.5182], ["N", 0.3333, 0.6667, 0.5182], ["N", 0.3333, 0.1667, 0.5182], ["N", 0.5, 0.5, 0.5182], ["N", 0.6667, 0.8333, 0.5182], ["N", 0.5, 0.0, 0.5182], ["N", 0.6667, 0.3333, 0.5182], ["N", 0.8333, 0.6667, 0.5182], ["N", 0.8333, 0.1667, 0.5182], ["Ga", 0.0, 0.5, 0.4773], ["Ga", 0.1667, 0.8333, 0.4773], ["Ga", 0.0, 0.0, 0.4773], ["Ga", 0.1667, 0.3333, 0.4773], ["Ga", 0.3333, 0.6667, 0.4773], ["Ga", 0.3333, 0.1667, 0.4773], ["Ga", 0.5, 0.5, 0.4773], ["Ga", 0.6667, 0.8333, 0.4773], ["Ga", 0.5, 0.0, 0.4773], ["Ga", 0.6667, 0.3333, 0.4773], ["Ga", 0.8333, 0.6667, 0.4773], ["Ga", 0.8333, 0.1667, 0.4773], ["N", 0.1667, 0.6667, 0.464], ["N", 0.3333, 1.0, 0.464], ["N", 0.1667, 0.1667, 0.464], ["N", 0.3333, 0.5, 0.464], ["N", 0.5, 0.8333, 0.464], ["N", 0.5, 0.3333, 0.464], ["N", 0.6667, 0.6667, 0.464], ["N", 0.8333, 1.0, 0.464], ["N", 0.6667, 0.1667, 0.464], ["N", 0.8333, 0.5, 0.464], ["N", 0.0, 0.8333, 0.464], ["N", 1.0, 0.3333, 0.464], ["Ga", 0.1667, 0.6667, 0.4231], ["Ga", 0.3333, 1.0, 0.4231], ["Ga", 0.1667, 0.1667, 0.4231], ["Ga", 0.3333, 0.5, 0.4231], ["Ga", 0.5, 0.8333, 0.4231], ["Ga", 0.5, 0.3333, 0.4231], ["Ga", 0.6667, 0.6667, 0.4231], ["Ga", 0.8333, 1.0, 0.4231], ["Ga", 0.6667, 0.1667, 0.4231], ["Ga", 0.8333, 0.5, 0.4231], ["Ga", 0.0, 0.8333, 0.4231], ["Ga", 1.0, 0.3333, 0.4231], ["N", 0.0, 0.5, 0.4097], ["N", 0.1667, 0.8333, 0.4097], ["N", 0.0, 0.0, 0.4097], ["N", 0.1667, 0.3333, 0.4097], ["N", 0.3333, 0.6667, 0.4097], ["N", 0.3333, 0.1667, 0.4097], ["N", 0.5, 0.5, 0.4097], ["N", 0.6667, 0.8333, 0.4097], ["N", 0.5, 0.0, 0.4097], ["N", 0.6667, 0.3333, 0.4097], ["N", 0.8333, 0.6667, 0.4097], ["N", 0.8333, 0.1667, 0.4097], ["Ga", 0.0, 0.5, 0.3689], ["Ga", 0.1667, 0.8333, 0.3689], ["Ga", 0.0, 0.0, 0.3689], ["Ga", 0.1667, 0.3333, 0.3689], ["Ga", 0.3333, 0.6667, 0.3689], ["Ga", 0.3333, 0.1667, 0.3689], ["Ga", 0.5, 0.5, 0.3689], ["Ga", 0.6667, 0.8333, 0.3689], ["Ga", 0.5, 0.0, 0.3689], ["Ga", 0.6667, 0.3333, 0.3689], ["Ga", 0.8333, 0.6667, 0.3689], ["Ga", 0.8333, 0.1667, 0.3689], ["N", 0.1667, 0.6667, 0.3555], ["N", 0.3333, 1.0, 0.3555], ["N", 0.1667, 0.1667, 0.3555], ["N", 0.3333, 0.5, 0.3555], ["N", 0.5, 0.8333, 0.3555], ["N", 0.5, 0.3333, 0.3555], ["N", 0.6667, 0.6667, 0.3555], ["N", 0.8333, 1.0, 0.3555], ["N", 0.6667, 0.1667, 0.3555], ["N", 0.8333, 0.5, 0.3555], ["N", 0.0, 0.8333, 0.3555], ["N", 1.0, 0.3333, 0.3555], ["H", 0.3333, 1.0, 0.3342], ["H", 0.1667, 0.1667, 0.3342], ["H", 0.3333, 0.5, 0.3342], ["H", 0.5, 0.8333, 0.3342], ["H", 0.6667, 0.6667, 0.3342], ["H", 0.6667, 0.1667, 0.3342], ["H", 0.8333, 0.5, 0.3342], ["H", 0.0, 0.8333, 0.3342], ["H", 1.0, 0.3333, 0.3342], ["Ga", 0.9987, 0.4915, 0.0004], ["Ga", 0.1714, 0.8359, 0.0014], ["Ga", 0.0028, 0.9959, 0.0009], ["Ga", 0.1666, 0.3339, 0.9993], ["Ga", 0.335, 0.6714, 0.0008], ["Ga", 0.3322, 0.1643, 0.0], ["Ga", 0.4959, 0.4926, 0.997], ["Ga", 0.6644, 0.8302, 0.0004], ["Ga", 0.5046, 0.0079, 0.9995], ["Ga", 0.6686, 0.3371, 0.001], ["Ga", 0.8445, 0.6681, 0.9983], ["Ga", 0.8398, 0.1631, 0.0026], ["N", 0.1635, 0.6637, 0.013], ["N", 0.3383, 0.0026, 0.0145], ["N", 0.1654, 0.1662, 0.0129], ["N", 0.3373, 0.5014, 0.013], ["N", 0.5027, 0.8395, 0.0132], ["N", 0.4984, 0.3326, 0.0133], ["N", 0.6681, 0.6605, 0.0102], ["N", 0.8347, 0.9938, 0.0144], ["N", 0.6742, 0.1702, 0.013], ["N", 0.837, 0.5013, 0.0136], ["N", 0.0029, 0.8329, 0.0144], ["N", 0.0022, 0.331, 0.0147], ["Ga", 0.1659, 0.6661, 0.054], ["Ga", 0.3343, 0.0008, 0.0545], ["Ga", 0.1665, 0.167, 0.0538], ["Ga", 0.3343, 0.4999, 0.0536], ["Ga", 0.5003, 0.8348, 0.054], ["Ga", 0.4992, 0.3338, 0.0539], ["Ga", 0.6666, 0.6646, 0.0528], ["Ga", 0.8337, 0.9989, 0.0547], ["Ga", 0.6673, 0.167, 0.0541], ["Ga", 0.8342, 0.5008, 0.0541], ["Ga", 0.0, 0.8331, 0.0545], ["Ga", 0.001, 0.3337, 0.0548], ["N", 0.0, 0.5, 0.0676], ["N", 0.1667, 0.8333, 0.0676], ["N", 0.0, 0.0, 0.0676], ["N", 0.1667, 0.3333, 0.0676], ["N", 0.3333, 0.6667, 0.0676], ["N", 0.3333, 0.1667, 0.0676], ["N", 0.5, 0.5, 0.0676], ["N", 0.6667, 0.8333, 0.0676], ["N", 0.5, 0.0, 0.0676], ["N", 0.6667, 0.3333, 0.0676], ["N", 0.8333, 0.6667, 0.0676], ["N", 0.8333, 0.1667, 0.0676], ["Ga", 0.0, 0.5, 0.1084], ["Ga", 0.1667, 0.8333, 0.1084], ["Ga", 0.0, 0.0, 0.1084], ["Ga", 0.1667, 0.3333, 0.1084], ["Ga", 0.3333, 0.6667, 0.1084], ["Ga", 0.3333, 0.1667, 0.1084], ["Ga", 0.5, 0.5, 0.1084], ["Ga", 0.6667, 0.8333, 0.1084], ["Ga", 0.5, 0.0, 0.1084], ["Ga", 0.6667, 0.3333, 0.1084], ["Ga", 0.8333, 0.6667, 0.1084], ["Ga", 0.8333, 0.1667, 0.1084], ["N", 0.1667, 0.6667, 0.1218], ["N", 0.3333, 1.0, 0.1218], ["N", 0.1667, 0.1667, 0.1218], ["N", 0.3333, 0.5, 0.1218], ["N", 0.5, 0.8333, 0.1218], ["N", 0.5, 0.3333, 0.1218], ["N", 0.6667, 0.6667, 0.1218], ["N", 0.8333, 1.0, 0.1218], ["N", 0.6667, 0.1667, 0.1218], ["N", 0.8333, 0.5, 0.1218], ["N", 0.0, 0.8333, 0.1218], ["N", 1.0, 0.3333, 0.1218], ["Ga", 0.1667, 0.6667, 0.1627], ["Ga", 0.3333, 1.0, 0.1627], ["Ga", 0.1667, 0.1667, 0.1627], ["Ga", 0.3333, 0.5, 0.1627], ["Ga", 0.5, 0.8333, 0.1627], ["Ga", 0.5, 0.3333, 0.1627], ["Ga", 0.6667, 0.6667, 0.1627], ["Ga", 0.8333, 1.0, 0.1627], ["Ga", 0.6667, 0.1667, 0.1627], ["Ga", 0.8333, 0.5, 0.1627], ["Ga", 0.0, 0.8333, 0.1627], ["Ga", 1.0, 0.3333, 0.1627], ["N", 0.0, 0.5, 0.176], ["N", 0.1667, 0.8333, 0.176], ["N", 0.0, 0.0, 0.176], ["N", 0.1667, 0.3333, 0.176], ["N", 0.3333, 0.6667, 0.176], ["N", 0.3333, 0.1667, 0.176], ["N", 0.5, 0.5, 0.176], ["N", 0.6667, 0.8333, 0.176], ["N", 0.5, 0.0, 0.176], ["N", 0.6667, 0.3333, 0.176], ["N", 0.8333, 0.6667, 0.176], ["N", 0.8333, 0.1667, 0.176], ["Ga", 0.0, 0.5, 0.2169], ["Ga", 0.1667, 0.8333, 0.2169], ["Ga", 0.0, 0.0, 0.2169], ["Ga", 0.1667, 0.3333, 0.2169], ["Ga", 0.3333, 0.6667, 0.2169], ["Ga", 0.3333, 0.1667, 0.2169], ["Ga", 0.5, 0.5, 0.2169], ["Ga", 0.6667, 0.8333, 0.2169], ["Ga", 0.5, 0.0, 0.2169], ["Ga", 0.6667, 0.3333, 0.2169], ["Ga", 0.8333, 0.6667, 0.2169], ["Ga", 0.8333, 0.1667, 0.2169], ["N", 0.1667, 0.6667, 0.2303], ["N", 0.3333, 1.0, 0.2303], ["N", 0.1667, 0.1667, 0.2303], ["N", 0.3333, 0.5, 0.2303], ["N", 0.5, 0.8333, 0.2303], ["N", 0.5, 0.3333, 0.2303], ["N", 0.6667, 0.6667, 0.2303], ["N", 0.8333, 1.0, 0.2303], ["N", 0.6667, 0.1667, 0.2303], ["N", 0.8333, 0.5, 0.2303], ["N", 0.0, 0.8333, 0.2303], ["N", 1.0, 0.3333, 0.2303], ["H", 0.3333, 1.0, 0.2516], ["H", 0.1667, 0.1667, 0.2516], ["H", 0.3333, 0.5, 0.2516], ["H", 0.5, 0.8333, 0.2516], ["H", 0.6667, 0.6667, 0.2516], ["H", 0.6667, 0.1667, 0.2516], ["H", 0.8333, 0.5, 0.2516], ["H", 0.0, 0.8333, 0.2516], ["H", 1.0, 0.3333, 0.2516], ["O", 0.6592, 0.862, 0.8093], ["O", 0.1622, 0.364, 0.9619], ["O", 0.0241, 0.6804, 0.789], ["Ge", 0.8345, 0.9802, 0.9499], ["O", 0.5913, 0.7777, 0.621], ["O", 0.3402, 0.9529, 0.6755], ["O", 0.2153, 0.4509, 0.8621], ["Al", 0.1735, 0.8815, 0.6884], ["O", 0.1407, 0.6321, 0.827], ["Ge", 0.9611, 0.3449, 0.7441], ["O", 0.663, 0.3641, 0.9635], ["Ge", 0.9016, 0.931, 0.8898], ["Al", 0.392, 0.2963, 0.9373], ["O", 0.5348, 0.1503, 0.8252], ["O", 0.061, 0.0759, 0.7183], ["O", 0.9478, 0.167, 0.6765], ["Al", 0.511, 0.1758, 0.7363], ["O", 0.8378, 0.0004, 0.9144], ["O", 0.7324, 0.5486, 0.7678], ["Ge", 0.6207, 0.2213, 0.9415], ["O", 0.6879, 0.4828, 0.667], ["Al", 0.4943, 0.9814, 0.6898], ["Al", 0.5797, 0.7394, 0.6831], ["O", 0.7727, 0.1561, 0.803], ["O", 0.5375, 0.424, 0.8151], ["O", 0.5262, 0.9476, 0.7807], ["Al", 0.2184, 0.1014, 0.8923], ["O", 0.6914, 0.317, 0.6238], ["Al", 0.9744, 0.552, 0.6962], ["Ge", 0.1991, 0.987, 0.7471], ["O", 0.9941, 0.5427, 0.6251], ["O", 0.4965, 0.0105, 0.7264], ["O", 0.0349, 0.3161, 0.9108], ["O", 0.3205, 0.1615, 0.9621], ["O", 0.3145, 0.1393, 0.6236], ["O", 0.3272, 0.7176, 0.7777], ["Al", 0.1462, 0.6876, 0.6402], ["Ge", 0.2622, 0.6122, 0.8488], ["Al", 0.3118, 0.515, 0.9502], ["Ge", 0.6745, 0.4569, 0.7045], ["Al", 0.3345, 0.0068, 0.9423], ["O", 0.9185, 0.6849, 0.9617], ["O", 0.2689, 0.9052, 0.7688], ["O", 0.1906, 0.8814, 0.9646], ["O", 0.7333, 0.672, 0.8182], ["Al", 0.7952, 0.0177, 0.7943], ["O", 0.7076, 0.549, 0.8708], ["Al", 0.3948, 0.8659, 0.7512], ["Al", 0.2088, 0.7601, 0.7948], ["O", 0.2852, 0.2827, 0.906], ["Al", 0.0458, 0.8507, 0.9422], ["O", 0.7233, 0.7442, 0.6676], ["O", 0.8274, 0.4994, 0.8201], ["O", 0.8314, 0.2336, 0.7209], ["O", 0.0599, 0.2723, 0.7562], ["O", 0.0831, 0.0129, 0.7706], ["Al", 0.1856, 0.8318, 0.8579], ["Ge", 0.2488, 0.5846, 0.7119], ["Al", 0.9861, 0.6544, 0.8274], ["O", 0.3736, 0.8892, 0.9221], ["O", 0.8251, 0.5003, 0.9145], ["O", 0.0855, 0.6993, 0.6748], ["O", 0.3172, 0.4997, 0.7311], ["Ge", 0.1574, 0.0032, 0.6351], ["O", 0.4638, 0.568, 0.6683], ["Ge", 0.2881, 0.4415, 0.6582], ["O", 0.2174, 0.5409, 0.6761], ["Al", 0.1945, 0.3879, 0.8961], ["O", 0.0595, 0.0559, 0.8765], ["O", 0.9032, 0.4042, 0.7699], ["O", 0.7743, 0.8411, 0.8659], ["Ge", 0.6182, 0.5577, 0.7906], ["O", 0.8872, 0.1476, 0.9649], ["Al", 0.668, 0.1515, 0.6349], ["O", 0.4401, 0.4584, 0.9562], ["O", 0.339, 0.1435, 0.7376], ["Ge", 0.3565, 0.0662, 0.8307], ["Ge", 0.265, 0.7166, 0.9153], ["Al", 0.4814, 0.7748, 0.7988], ["O", 0.1508, 0.8404, 0.6242], ["O", 0.9606, 0.44, 0.9621], ["O", 0.4153, 0.686, 0.8304], ["O", 0.6775, 0.8524, 0.9625], ["O", 0.5193, 0.9994, 0.6224], ["O", 0.6626, 0.1266, 0.6723], ["Al", 0.0764, 0.9895, 0.8099], ["Ge", 0.8397, 0.2299, 0.6844], ["O", 0.0547, 0.8444, 0.8301], ["Ge", 0.6093, 0.1259, 0.7938], ["O", 0.5917, 0.2252, 0.7687], ["O", 0.5524, 0.4831, 0.7227], ["O", 0.3388, 0.6705, 0.9634], ["O", 0.0026, 0.6783, 0.8664], ["Al", 0.9382, 0.5594, 0.9423], ["O", 0.9176, 0.9878, 0.8147], ["O", 0.0953, 0.677, 0.9248], ["O", 0.1853, 0.9866, 0.92], ["O", 0.8468, 0.5599, 0.7148], ["O", 0.9756, 0.9548, 0.9611], ["O", 0.5038, 0.0649, 0.9624], ["O", 0.2108, 0.411, 0.6254], ["O", 0.2501, 0.1187, 0.8154], ["O", 0.3168, 0.7561, 0.7207], ["O", 0.5191, 0.8515, 0.6719], ["Al", 0.8162, 0.4729, 0.6414], ["O", 0.9158, 0.7923, 0.9087], ["O", 0.8179, 0.1591, 0.6238], ["O", 0.2395, 0.2873, 0.6753], ["O", 0.3001, 0.885, 0.8254], ["O", 0.3081, 0.7133, 0.6253], ["O", 0.262, 0.7324, 0.8758], ["O", 0.7971, 0.6158, 0.6245], ["O", 0.116, 0.8596, 0.7222], ["Al", 0.865, 0.5258, 0.7817], ["O", 0.8835, 0.4049, 0.6723], ["Ge", 0.8601, 0.6249, 0.89], ["Al", 0.4841, 0.8333, 0.6356], ["Al", 0.7721, 0.8354, 0.8306], ["Ge", 0.4988, 0.5923, 0.7363], ["O", 0.523, 0.6263, 0.7736], ["O", 0.763, 0.2222, 0.9284], ["Al", 0.086, 0.1367, 0.684], ["Ge", 0.9992, 0.0927, 0.7494], ["O", 0.8286, 0.0016, 0.7596], ["O", 0.5752, 0.7501, 0.7194], ["Ge", 0.6445, 0.5985, 0.6456], ["O", 0.0105, 0.0013, 0.6222], ["O", 0.0637, 0.4979, 0.721], ["O", 0.1181, 0.9939, 0.6711], ["O", 0.6059, 0.2815, 0.7088], ["Al", 0.9414, 0.2932, 0.9403], ["O", 0.4778, 0.2068, 0.9213], ["Al", 0.686, 0.5044, 0.8366], ["O", 0.2907, 0.5617, 0.9149], ["O", 0.5132, 0.4824, 0.6232], ["O", 0.2885, 0.024, 0.8668]]}, "definitions": "The barrier for holes is the channel's valence edge less the insulator's, and that for electrons is the insulator's conduction edge less the channel's. By our own rule, the glass's valence edge passes over one filled level for every 20 anions, which in oxides usually puts it 0.2 to 0.7 eV under the highest, and with nitrogen can put it further. Its conduction edge passes over up to as many empty levels that are spread over fewer than ten atoms.", "run_times": ["r²SCAN and HSE06 on the channel's crystal (4 atoms): 11 s on 16 vCPUs (Intel Xeon).", "melt, quench and vibrations of the glass with PET-MAD, 6 runs (116 atoms): 2,377 to 3,209 s each on 4 vCPUs (AMD EPYC).", "r²SCAN relaxation of the glass in the DFT code, 6 runs (116 atoms): 170 to 387 s each on 16 vCPUs (AMD EPYC, Intel Xeon).", "levels of the glass in the DFT code, once with HSE06 and twice with dielectric-dependent PBE0, 6 runs (116 atoms): 204 to 743 s each on 16 vCPUs (AMD EPYC, Intel Xeon).", "melt and quench of the insulator on the channel with PET-MAD, 10 runs (304 atoms): 1,402 to 1,992 s each on 16 vCPUs (AMD EPYC).", "r²SCAN relaxation of the stack in the DFT code, 10 runs (394 atoms): 361 to 663 s each on 16 vCPUs (AMD EPYC, Intel Xeon)."]}